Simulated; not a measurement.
{"formula": "C14H28CoN2O12", "space_group": "P-1", "property": "effective masses", "method": {"name": "r²SCAN+U+rVV10 without spin–orbit coupling or phonons, as the bare bands' conductivity masses, averaged over each edge's carriers at 300 K", "program": "The DFT code and BoltzTraP2 26.3.1"}, "notes": ["A carrier's mass is the harmonic mean over directions.", "The distance to the next band is the least at one k-point, among the states within 0.1 eV of the edge.", "A density-of-states mass is that of one band with both spins which would hold as many carriers.", "The moments are held in their order, which a real crystal may have lost at 300 K. Another order, even of nearly the same energy, can halve or double a heavy mass.", "Values are capped at 50 mₑ. A heavier mass is only rough, and the interpolation's noise can make it far too light.", "These masses can depend strongly on the U, and with the same U two codes differed by a quarter in one of our tests. Real carriers in such a crystal may hop as small polarons, which are left out.", "Coordinates of k are in the reciprocal axes of the conventional cell.", "The remaining notes are on the crystal's structure and ground state.", "In our tests on oxides, the gap in r²SCAN with a U missed measured ones by 0.5 eV on average, and was about as often too wide as too narrow.", "r²SCAN+U+rVV10 can choose the wrong magnetic order, or give one to a crystal that really has none."], "caution": "Some of these results are doubtful; see the notes after them.", "structure": {"cell": {"a": 6.863, "b": 7.685, "c": 9.737, "alpha": 79.44, "beta": 87.6, "gamma": 71.03}, "sites": [["N", "2i", 0.0417, 0.8069, 0.1898], ["H", "2i", 0.0631, -0.0206, 0.6969], ["H", "2i", 0.094, 0.1806, 0.4775], ["H", "2i", 0.114, 0.3525, 0.3026], ["H", "2i", 0.1375, 0.5759, 0.0937], ["H", "2i", 0.2422, 0.1934, 0.0178], ["H", "2i", 0.2464, 0.0865, 0.1718], ["H", "2i", 0.303, 0.7646, 0.868], ["H", "2i", 0.3974, 0.8112, 0.9999], ["H", "2i", 0.3595, 0.4049, 0.5873], ["H", "2i", 0.3726, 0.3854, 0.8407], ["H", "2i", 0.4158, 0.902, 0.4046], ["H", "2i", 0.3906, 0.6228, 0.3652], ["H", "2i", 0.4373, 0.176, 0.8134], ["H", "2i", 0.5082, 0.0548, 0.334], ["Co", "1a", 0, 0, 0], ["C", "2i", 0.0097, 0.5637, 0.4353], ["C", "2i", 0.0209, 0.1292, 0.6916], ["C", "2i", 0.0385, 0.2441, 0.5682], ["C", "2i", 0.0755, 0.4982, 0.3107], ["C", "2i", 0.0892, 0.6231, 0.1919], ["C", "2i", 0.3991, 0.6425, 0.6492], ["C", "2i", 0.4745, 0.4765, 0.5756], ["O", "2i", 0.1539, 0.1554, 0.0919], ["O", "2i", 0.2832, 0.8582, 0.9307], ["O", "2i", 0.3423, 0.6085, 0.7739], ["O", "2i", 0.3978, 0.8016, 0.5868], ["O", "2i", 0.3986, 0.2528, 0.8865], ["O", "2i", 0.4331, 0.9729, 0.3128]], "relaxed_in": "r²SCAN+U+rVV10 (U = 2.3 eV on Co)", "starting_structure": "a measured one from the Crystallography Open Database"}, "values": {"electron_mass_mₑ": 9.2, "electron_masses_by_direction_mₑ": {"at 5° from [01−1]": 3.8, "at 11° from [011]": 27, "at 6° from the normal to the bc plane": 41}, "electron_density_of_states_mass_mₑ": 6.2, "effective_density_of_conduction_states_at_300_K_per_cm3": 3.9e+20, "conduction_bottom_at": "zone-boundary point k = (0, 0.5, 0.5)", "distance_to_the_next_conduction_band_of_its_spin_eV": 1.13, "distance_to_the_conduction_bottom_of_the_other_spin_eV": 0.02, "hole_mass_mₑ": 19, "hole_masses_by_direction_mₑ": {"at 3° from [01−1]": 8.7, "at 18° from [011]": 33, "at 11° from the normal to the bc plane": "over 50"}, "hole_density_of_states_mass_mₑ": 6.1, "effective_density_of_valence_states_at_300_K_per_cm3": 3.8e+20, "valence_top_at": "zone-boundary point k = (0.5, 0, −0.5)", "distance_to_the_next_valence_band_of_its_spin_eV": 0.48, "distance_to_the_valence_top_of_the_other_spin_eV": 0.12}, "ground_state": {"method": "r²SCAN+U+rVV10", "program": "dft", "energy_above_hull_meV_per_atom": 94, "magnetic_order": "ferromagnetic", "kind_of_order_is_decided_in_this_method": false}, "notes_on_the_results": {"notes": ["Holes, whose edge lies at the zone-boundary point k = (0.5, 0, −0.5): 8.69 mₑ at 3° from [01−1], 33.2 at 18° from [011] and 66 at 11° from the normal to the bc plane, with a harmonic mean of 18.7. Their density-of-states mass, that of one band with both spins which would hold as many carriers as all their valleys do, is 6.13 mₑ. At the edge's own wavevector, the next band of its spin lies 0.55 eV lower. Among the states within 0.1 eV of the edge, that vertical distance falls to about 0.48 eV. The other spin's edge lies about 0.12 eV lower.", "HSE06 puts the valence top at Γ, so the holes' masses may differ from these.", "The remaining notes are on the crystal's structure and ground state.", "Its volume ends 7% smaller than in the measured structure from which it began. The calculation leaves out thermal and zero-point expansion.", "The lowest calculated mixture of competing phases rests on the fitted energy of Co, with which that metal's compounds are usually off by 0.1 eV for each of its atoms, and seldom by over 0.3. Alloys and other metal-rich compounds of Co are left out in r²SCAN+U+rVV10, and one of them might lower the mixture.", "The magnetic order is undecided, since the lowest states are too close to rank with confidence."], "on_the_method": {"known_error": "We have no test on magnets or on bands as narrow as its electrons' and holes', whose masses depend strongly on the functional and the U, and whose real carriers often hop as small polarons."}}, "run_times": {"this_property": ["r²SCAN+U+rVV10 single point with band energies, 4 runs (57 atoms, 96 k-points, spin-polarised): from 57 s (bands at 61 k-points) to 2.3 min (bands at 320 k-points) on 16 vCPUs (AMD EPYC), summing to 6.8 min.", "BoltzTraP2, band interpolation and Boltzmann transport (57 atoms, 5 bands, 315 irreducible k-points): 3 s on 4 vCPUs (AMD EPYC).", "Together these used 1.8 vCPU-hours."]}}